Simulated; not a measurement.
{"material": "amorphous Si₄₆C₂₅N₁₉H₁₀ at 2.580 g/cm³", "family": "covalent amorphous films", "design": {"base": "Si", "second": "N", "second_percent": 19, "third": "H", "third_percent": 10, "fourth": "C", "fourth_percent": 25, "packing": 98}, "nominal_atomic_percent": {"C": 25.0, "H": 10.0, "N": 19.0, "Si": 46.0}, "method": "One cell of this glass, which learned potentials quenched from the melt and DFT then relaxed. One cell's values scatter about the glass's. Springs hindered gas molecules from forming while it was hot, and where there is Si they also hinder any O from bonding to C or H. The density is an input. So fast a quench leaves far more dangling bonds than a real film has, and the composition may really crystallise or unmix. VASP then calculated the cells in r²SCAN+rVV10 at one k-point, without spin. A cell counts as relaxed if no force is over 0.15 eV/Å. A learned potential proposes how the ions follow a strain or a field, and directions in which it slides are pinned. That can leave one cell's modulus a fifth too high. The moduli are Voigt's averages, an upper bound. Neighbours are counted within 0.4 Å of the sum of their covalent radii but not across four-membered rings, and their means are over the atoms other than hydrogen. The mean bond length averages each kind of bond's median, and leaves out bonds to hydrogen. The formation energy is from the elements' crystals and molecules, whose runs had their own cutoff and k-meshes, with no correction. The electrons' responses are plain r²SCAN's. The spectrum is of independent electrons on a finer mesh, with the empty bands raised by HSE06's shift. The index is at 633 nm, from ε∞ in a finite field, with that spectrum's dispersion. A defect's absorption can pull a cell's index below √ε∞.", "check_against_measurements": {"summary": "Against measurements on deposited films, at their measured densities, this method's mean error, and its root-mean-square error in a change, were: Young's modulus 15% high and 31% (9 cases, and 4 with no value); index 31% high and 76% (10 cases, and 7 with no value); dielectric constant κ 4% low and 23% (13 cases, and 1 with no value). Over amorphous materials of all sorts, they were 1% high and 2% for 50 bond lengths, and 1% high and 13% for 53 coordination numbers. The index did no better than predicting no change. No formation energy or thermal conductivity was compared.", "properties": {"Young's modulus": {"bar": "missed, with an error in a change of 31%, against a bar of 22% and 143% for predicting no change", "least_change_taken_as_resolved": "37%"}, "dielectric constant κ": {"bar": "missed, with an error in a change of 23%, against a bar of 15% and 40% for predicting no change", "least_change_taken_as_resolved": "27%"}, "mean bond length": {"bar": "missed, with an error in a change of 2.7% among films, against a bar of 2% and 22% for predicting no change", "least_change_taken_as_resolved": "4%"}, "mean coordination number": {"bar": "missed, with an error in a change of 13% (15% among films), against a bar of 10% and 69% for predicting no change", "least_change_taken_as_resolved": "17%"}}, "failed": {"refractive index": "an error in a change of 76%, against a bar of 3.5% and 18% for predicting no change"}}, "atoms_in_the_cell": {"C": 28, "H": 11, "N": 21, "Si": 51}, "density_g_per_cm3": 2.58, "youngs_modulus_gpa": 201.052, "mean_coordination": 3.74, "mean_bond_length_angstrom": 1.891, "formation_energy_ev_per_atom": -0.226, "pressure_gpa": -8.434, "bulk_modulus_gpa": 98.906, "shear_modulus_gpa": 86.571, "failures": [], "structure_from_the_learned_potential": {"cubic_cell_side_angstrom": 11.01, "positions_angstrom": {"C": [[0.003, 6.605, 0.592], [0.549, 2.305, 6.76], [7.811, 10.587, 6.536], [0.695, 7.728, 6.303], [8.181, 6.57, 10.245], [1.085, 9.981, 2.109], [5.669, 8.009, 5.964], [1.907, 10.549, 7.656], [4.36, 3.561, 10.842], [3.447, 2.802, 5.417], [6.224, 6.225, 3.438], [0.392, 7.493, 3.577], [1.758, 3.515, 0.989], [0.374, 1.926, 3.524], [9.162, 4.082, 8.015], [8.639, 7.994, 4.629], [9.034, 5.659, 2.516], [10.05, 0.623, 0.396], [10.575, 10.42, 5.145], [1.727, 0.827, 10.184], [3.707, 8.303, 3.223], [5.282, 7.335, 0.604], [6.637, 2.499, 6.659], [9.064, 2.151, 4.796], [5.116, 11.01, 4.747], [9.254, 8.679, 1.495], [9.539, 3.831, 0.062], [10.765, 4.848, 5.227]], "H": [[9.544, 6.51, 6.972], [4.252, 0.17, 9.094], [5.968, 0.622, 2.176], [6.433, 1.658, 0.143], [4.886, 4.412, 8.193], [3.749, 10.315, 1.252], [2.204, 6.344, 2.187], [0.628, 4.845, 2.73], [3.232, 5.744, 0.958], [5.283, 0.291, 7.47], [5.501, 9.303, 8.353]], "N": [[7.061, 3.716, 9.653], [10.381, 10.895, 8.093], [4.149, 4.347, 2.836], [7.955, 5.021, 5.362], [8.045, 10.734, 3.619], [4.796, 5.005, 5.655], [2.43, 5.82, 4.641], [0.142, 9.276, 10.238], [8.514, 9.615, 9.606], [2.467, 8.154, 0.326], [7.648, 7.875, 7.62], [2.918, 2.416, 8.419], [3.386, 5.988, 9.585], [6.453, 9.045, 2.777], [2.192, 10.966, 4.864], [1.993, 4.88, 7.186], [8.297, 1.404, 9.033], [6.221, 3.232, 4.182], [1.039, 6.978, 8.991], [6.846, 3.905, 1.499], [1.027, 4.156, 9.558]], "Si": [[5.903, 4.38, 2.901], [1.252, 5.834, 5.908], [10.765, 3.078, 8.463], [9.195, 6.835, 0.905], [10.889, 7.646, 7.94], [6.241, 6.674, 10.226], [3.519, 4.516, 4.486], [0.385, 0.355, 6.761], [0.717, 10.545, 9.164], [8.665, 10.862, 8.327], [4.827, 4.915, 9.575], [2.294, 3.078, 6.953], [1.931, 5.522, 8.789], [2.816, 9.275, 1.738], [10.807, 2.884, 5.124], [5.251, 3.313, 5.709], [2.926, 0.695, 8.747], [10.697, 5.692, 3.467], [9.575, 2.097, 2.95], [5.423, 7.697, 2.391], [8.18, 9.079, 3.039], [7.526, 8.671, 6.088], [8.515, 4.739, 9.738], [2.344, 2.756, 10.171], [5.917, 7.915, 7.984], [4.381, 9.142, 4.982], [9.643, 1.958, 10.208], [9.585, 9.889, 10.999], [7.625, 3.218, 5.176], [8.697, 7.979, 8.966], [6.16, 3.102, 0.06], [3.42, 4.229, 1.259], [3.421, 1.142, 4.356], [2.265, 7.058, 3.447], [2.357, 9.625, 6.119], [7.637, 2.808, 8.254], [9.34, 5.123, 6.452], [8.631, 3.954, 1.71], [0.031, 8.353, 2.02], [0.93, 7.764, 10.553], [0.889, 0.455, 0.837], [8.873, 0.236, 5.062], [0.779, 0.017, 3.84], [10.547, 8.415, 4.992], [6.179, 0.571, 6.349], [6.292, 10.731, 3.289], [0.327, 4.585, 0.234], [1.73, 2.071, 2.243], [5.683, 6.354, 5.181], [8.021, 6.234, 3.976], [3.662, 7.005, 10.971]]}}, "structure_relaxed_by_dft": {"cubic_cell_side_angstrom": 11.01, "positions_angstrom": {"C": [[0.008, 6.546, 0.568], [0.555, 2.336, 6.781], [7.773, 10.577, 6.537], [0.714, 7.872, 6.377], [8.185, 6.553, 10.235], [1.091, 9.995, 2.088], [5.656, 8.015, 5.949], [1.854, 10.582, 7.68], [4.378, 3.565, 10.86], [3.436, 2.795, 5.411], [6.21, 6.23, 3.451], [0.391, 7.526, 3.592], [1.779, 3.52, 0.991], [0.434, 2.0, 3.585], [9.154, 4.099, 8.017], [8.636, 8.007, 4.606], [9.031, 5.713, 2.498], [10.324, 0.432, 10.909], [10.548, 10.456, 5.13], [1.894, 0.85, 10.246], [3.703, 8.3, 3.244], [5.282, 7.256, 0.621], [6.617, 2.501, 6.668], [9.068, 2.171, 4.862], [5.074, 10.995, 4.765], [9.259, 8.699, 1.47], [9.561, 3.777, 0.078], [10.755, 4.875, 5.237]], "H": [[9.561, 6.536, 6.927], [4.279, 0.073, 9.014], [5.907, 0.626, 2.191], [6.443, 1.631, 0.165], [4.9, 4.381, 8.202], [3.777, 10.315, 1.274], [2.187, 6.363, 2.199], [0.667, 4.899, 2.739], [3.102, 5.757, 0.985], [5.245, 0.314, 7.481], [5.495, 9.338, 8.323]], "N": [[7.067, 3.703, 9.675], [10.328, 10.844, 8.023], [4.135, 4.373, 2.842], [7.933, 5.052, 5.364], [7.949, 10.686, 3.706], [4.778, 5.01, 5.664], [2.402, 5.838, 4.661], [0.128, 9.106, 10.01], [8.461, 9.555, 9.541], [2.496, 8.14, 0.346], [7.64, 7.822, 7.559], [2.949, 2.403, 8.435], [3.405, 5.952, 9.608], [6.428, 9.035, 2.752], [2.173, 10.912, 4.853], [2.002, 4.875, 7.191], [8.314, 1.403, 9.0], [6.215, 3.244, 4.194], [1.112, 6.968, 8.995], [6.863, 3.912, 1.519], [1.03, 4.142, 9.549]], "Si": [[5.905, 4.389, 2.911], [1.238, 5.859, 5.952], [10.788, 3.117, 8.418], [9.211, 6.837, 0.902], [10.997, 7.945, 8.154], [6.242, 6.667, 10.195], [3.498, 4.529, 4.504], [0.375, 0.374, 6.768], [0.532, 10.756, 9.34], [8.615, 10.843, 8.288], [4.852, 4.897, 9.581], [2.315, 3.065, 6.965], [1.948, 5.505, 8.79], [2.835, 9.274, 1.749], [10.807, 2.917, 5.132], [5.241, 3.321, 5.715], [2.949, 0.649, 8.735], [10.687, 5.706, 3.471], [9.544, 2.029, 2.934], [5.415, 7.675, 2.391], [8.152, 9.088, 3.039], [7.518, 8.678, 6.048], [8.53, 4.715, 9.76], [2.437, 2.735, 10.185], [5.919, 7.947, 7.963], [4.329, 9.137, 5.003], [9.679, 1.953, 10.124], [9.568, 9.784, 10.887], [7.631, 3.227, 5.184], [8.696, 7.917, 8.898], [6.184, 3.086, 0.097], [3.425, 4.267, 1.262], [3.417, 1.091, 4.388], [2.258, 7.075, 3.465], [2.28, 9.568, 6.184], [7.627, 2.81, 8.255], [9.321, 5.159, 6.456], [8.677, 3.939, 1.789], [0.021, 8.406, 2.046], [0.987, 7.697, 10.571], [0.962, 0.458, 0.829], [8.844, 0.273, 5.068], [0.75, 0.071, 3.843], [10.543, 8.47, 5.014], [6.15, 0.566, 6.353], [6.243, 10.714, 3.297], [0.339, 4.551, 0.232], [1.718, 2.113, 2.276], [5.7, 6.338, 5.198], [8.016, 6.257, 3.962], [3.66, 6.941, 0.01]]}}, "run_times": ["melt and quenches on learned NEPs in LAMMPS, and an anneal on PET-MAD-S 1.6, 6 runs (109 to 111 atoms): 3,687 to 6,558 s each on 4 vCPUs (AMD EPYC).", "r²SCAN+rVV10 relaxation in VASP, 6 runs (109 to 111 atoms): 377 to 997 s each on 16 vCPUs (AMD EPYC, Intel Xeon).", "r²SCAN response to a field in VASP, 4 runs (109 to 111 atoms): 1,023 to 2,281 s each on 16 vCPUs (AMD EPYC, Intel Xeon).", "r²SCAN+rVV10 force constants in VASP, 4 runs (109 to 111 atoms): 432 to 860 s each on 16 vCPUs (AMD EPYC, Intel Xeon).", "r²SCAN+rVV10 elastic constants in VASP, 6 runs (109 to 111 atoms): 529 to 1,789 s each on 16 vCPUs (AMD EPYC, Intel Xeon).", "HSE06 levels in VASP, 4 runs (109 to 111 atoms): 77 to 115 s each on 16 vCPUs (AMD EPYC, Intel Xeon).", "r²SCAN optical spectrum in VASP, 4 runs (109 to 111 atoms): 301 to 833 s each on 16 vCPUs (AMD EPYC, Intel Xeon).", "r²SCAN response to a field in VASP (again, by damped steps, as the Born charges had missed their sum rule) (111 atoms): 2,828 s on 16 vCPUs (AMD EPYC)."]}